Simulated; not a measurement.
{"film": "amorphous In–Ga–Zn oxide (In:Ga:Zn = 1:3:2)", "defect": "one H in an oxygen vacancy", "method": "Plane-wave PAW DFT in VASP 6.6.1, with the potentials In_d, Ga_d_GW, Zn, O and H, at 450 eV, in a periodic amorphous cell of about 72 metal atoms, made self-consistent at the one k-point (¼, ¼, ¼). Each run begins with a rough one in PBEsol, which in a charged cell gives a BRMIX warning, as it starts from neutral atoms. Every run is a single point at a structure that r²SCAN relaxed in our DFT code, in a cell that a learned potential had quenched. A defect's structure is a minimum from a search about one site. It needn't be the lowest there, nor its charge the stable one. The cell has one defect for about 100 O, and a uniform background cancels any charge. Its O are matched to the perfect film's by the least movement, which also names any vacant site, and a distance from the defect is from the nearest of that site and its H. r²SCAN and LAK are meta-GGAs, and HSE06 is a screened hybrid. A quadrupole coupling, as NMR sees it, is C_Q = eQV_zz/h, where V_zz is the largest principal value in size of the electric field gradient at the nucleus, with the atoms at rest and no spin. η is that tensor's asymmetry, from 0 to 1, and near 1 the sign of C_Q means little. Q is 2.85783 for ²H, −25.58 for ¹⁷O, 772 for ¹¹⁵In, 107 for ⁷¹Ga and 122 for ⁶⁷Zn, in mb (Pyykkö, Mol. Phys. 116, 1328, 2018), the last good to 8%. The cores are frozen, so their polarisation is left out. The atoms described are any H, any hydroxyl's O, the nearest metal to any H on metal and, where electrons are trapped, the nearby metal or pair of metals whose spheres gain most s electrons in r²SCAN. Beside an H, those must also match the metals that hold the electrons in our DFT code. If that leaves no O or no metal, the most changed one is added, which is that within 4 Å whose 1s level the defect moves most, up or down. In, Ga and Zn count as bonded to O within 2.65, 2.35 and 2.5 Å, and to H within 2.45, 2.2 and 2.25, and H to O within 1.3.", "film's_making": "The film is modelled by 8 cubic, periodic and stoichiometric cells of 168 atoms, with no surface and no hydrogen of their own. A learned potential cooled each from a melt, at 10 K/ps from 1,900 to 700 K, at no pressure. r²SCAN relaxed the cells to zero pressure, though a cube keeps a shear stress of about 1 GPa, and aged them: it put a vacancy (neutral, and +2) or a proton at each O, or a hydride beside each metal atom, relaxed, undid that and relaxed again, and kept any form that was over 0.04 eV lower with no O–O or metal–metal bond. A wider search can still find lower ones. A sputtered or ALD film isn't made so, and its structure may differ.", "known_errors": "Against PySCF's r²SCAN with all electrons in 11 small molecules, the gradients at In, Ga and Zn were on average 10 to 12% too small with the usual potentials, and 2 to 4% with semicore ones, which free the next s and p shells. With either they were about 4% too small at O, and 3% too large at H. In four cells of amorphous InGaZnO₄, semicore potentials raised In's by 10%, Ga's by 9% and Zn's by 4%. No value here is corrected for that. In five defects' cells with the usual potentials, a cutoff of 600 eV or four k-points moved an element's in r²SCAN by under 1% on average. No larger cell was tried, and no second code has repeated a film.", "lab_check": "Against seven measured couplings of Zn, Ga and O in crystalline oxides and hydroxides, r²SCAN's median miss was 20%, which misses our bar of 15%, LAK's 20% and HSE06's 18%. r²SCAN's were 20 to 26% too small at three Ga, 43% at the one Zn, and up to 17% too large at three O. With semicore potentials, which we tried afterwards, its median miss was 18%. We found none at In or H, or in a film.", "series": "Quadrupole couplings: single H atoms in oxygen vacancies in amorphous In–Ga–Zn oxide (In:Ga:Zn = 1:3:2)", "cell": {"name": "cell 1, site 87", "atoms_with_no_defect": "In12 Ga36 Zn24 O96", "side_Å": 12.82, "film's_density_g/cm³": 5.48}, "charge": "−1", "hydrogen_is": "H on metal", "metals_about_the_vacant_site_in_the_perfect_film": "In2GaZn", "atoms_within_4_Å_of_the_defect_or_described_below,_by_their_numbers_in_this_cell,_xyz_in_Å": "the vacant site: -0.54 -0.08 0.36; H 167: 0.00 0.00 0.00; In 9: 0.00 1.72 -0.71; In 8: 0.85 -1.11 1.41; Ga 16: -1.37 -1.85 -0.66; Zn 60: -2.40 0.16 1.66; O 153: -1.49 2.01 0.93; O 166: -0.64 0.39 2.72; O 117: -2.82 -0.87 0.03; O 134: -0.78 -2.46 1.03; O 139: 0.33 -2.00 -1.47; O 106: 2.38 0.42 0.94; O 123: 1.01 0.83 -2.56; O 148: -1.60 -0.33 -2.54; Zn 48: 0.33 -0.85 -3.04; O 131: 1.95 2.68 -0.57; Ga 17: 3.17 1.19 -0.74; Ga 22: -0.66 2.34 2.85; O 140: 2.29 -2.55 0.97; Ga 29: -2.09 1.47 -2.51; O 116: 0.82 -1.69 3.46; Ga 37: -0.92 -1.03 3.99; O 118: -2.62 -1.41 3.24; O 84: 3.55 -0.61 -1.25; Ga 24: 3.13 -2.31 -0.61; Ga 42: -4.23 -0.41 -1.07; Zn 69: -1.46 3.75 -1.67", "about_this_form": ["A wider search in r²SCAN has since found a lower form at this site and charge.", "Its H is bonded as at charge +1, and metals nearby trap the two further electrons. Except in Ga-rich films with no In, such forms nearly always lie over their site's form at +1 in HSE06, even with the Fermi level at the conduction edge."], "nuclei": [{"nucleus": "²H of atom 167", "is": "an H on metal", "neighbours_(and_how_many_O_each_metal_has)": "In at 1.86 Å (3 O), In at 1.98 Å (5 O); nearest O at 2.50 and 2.59 Å", "C_Q_MHz": {"r²SCAN": 0.059, "LAK": 0.061, "HSE06": 0.061}, "η": {"r²SCAN": 0.32, "LAK": 0.32, "HSE06": 0.33}}, {"nucleus": "¹⁷O of atom 153", "is": "the most changed O within 4 Å", "neighbours_(and_how_many_O_each_metal_has)": "In at 2.11 Å (5 O), Ga at 2.12 Å (5 O), Zn at 2.18 Å (5 O), In at 2.24 Å (3 O)", "from_the_defect_Å": 2.36, "in_the_perfect_film": "Ga at 1.81 Å (4 O), Zn at 1.94 Å (5 O), In at 2.04 Å (5 O)", "moved_from_there_Å": 2.15, "in_the_perfect_film_in_r²SCAN": {"C_Q_MHz": 4.47, "η": 0.74}, "C_Q_MHz": {"r²SCAN": -3.04, "LAK": -2.84, "HSE06": -3.21}, "η": {"r²SCAN": 0.55, "LAK": 0.58, "HSE06": 0.51}}, {"nucleus": "¹¹⁵In of atom 9", "is": "the nearest metal to an H on metal", "neighbours": "O at 2.18, 2.24 and 2.29 Å; H at 1.86 Å; nearest metal Zn at 2.68 Å", "from_the_defect_Å": 1.86, "in_the_perfect_film": "O at 2.04, 2.06, 2.11, 2.14 and 2.61 Å; nearest metal Ga at 2.94 Å", "moved_from_there_Å": 0.48, "in_the_perfect_film_in_r²SCAN": {"C_Q_MHz": 265, "η": 0.86}, "C_Q_MHz": {"r²SCAN": 197, "LAK": 197, "HSE06": 206}, "η": {"r²SCAN": 0.7, "LAK": 0.77, "HSE06": 0.68}}, {"nucleus": "⁷¹Ga of atom 29", "is": "a metal with a share of the trapped electrons", "neighbours": "O at 1.87, 1.90 and 1.91 Å; nearest metal Zn at 2.51 Å", "from_the_defect_Å": 3.59, "in_the_perfect_film": "O at 1.81, 1.85, 1.88 and 1.88 Å; nearest metal Zn at 3.05 Å", "moved_from_there_Å": 0.19, "s_electrons_gained_in_r²SCAN": 0.08, "in_the_perfect_film_in_r²SCAN": {"C_Q_MHz": 11.5, "η": 0.61}, "C_Q_MHz": {"r²SCAN": 13.0, "LAK": 13.9, "HSE06": 13.4}, "η": {"r²SCAN": 0.64, "LAK": 0.73, "HSE06": 0.6}}, {"nucleus": "⁶⁷Zn of atom 69", "is": "a metal with a share of the trapped electrons", "neighbours": "O at 1.92, 1.92 and 1.98 Å; nearest metal Ga at 2.51 Å", "from_the_defect_Å": 4.36, "in_the_perfect_film": "O at 1.94, 1.94, 1.95, 2.08 and 2.25 Å; nearest metal Ga at 2.76 Å", "moved_from_there_Å": 0.53, "s_electrons_gained_in_r²SCAN": 0.07, "in_the_perfect_film_in_r²SCAN": {"C_Q_MHz": -20.7, "η": 0.45}, "C_Q_MHz": {"r²SCAN": -13.3, "LAK": -13.0, "HSE06": -13.9}, "η": {"r²SCAN": 0.14, "LAK": 0.12, "HSE06": 0.12}}], "other_atoms_within_4_Å": {"columns": "the atom (and its neighbours), its distance from the defect in Å, C_Q in MHz in the perfect film in r²SCAN, the same here in r²SCAN, LAK and HSE06, and η here in r²SCAN", "rows": ["In 8 (5 O and 1 H, was 5 O) 1.98 -268 115 114 121 0.14", "Ga 16 (4 O, was 6 O) 2.21 19.6 31.3 31.5 32.1 0.21", "Zn 60 (5 O) 2.28 -19.2 -8.3 -8.5 -8.5 0.93", "O 166 (InGa2Zn, was Ga2Zn) 2.41 -5.26 -3.09 -2.97 -3.21 0.50", "O 117 (Ga2Zn) 2.43 4.36 5.05 4.74 5.23 0.52", "O 134 (InGaZn, was InGaZn2) 2.49 2.15 4.38 4.16 4.52 0.29", "O 139 (Ga2Zn) 2.50 -2.49 3.14 2.97 3.25 0.91", "O 106 (InGa2, was In2Ga2) 2.59 5.48 5.71 5.36 5.95 0.06", "O 123 (InGaZn) 2.87 4.74 4.64 4.35 4.79 0.65", "O 148 (Ga2Zn, was Ga3Zn) 3.03 -3.88 -4.24 -4.06 -4.34 0.48", "Zn 48 (4 O) 3.17 21.9 23.6 24.0 24.1 0.66", "O 131 (In2Ga2) 3.36 2.61 2.76 2.65 2.85 0.15", "Ga 17 (5 O) 3.46 -10.8 -14.1 -14.3 -14.5 0.45", "Ga 22 (5 O, was 4 O) 3.47 11.7 4.2 4.2 4.3 0.63", "O 140 (InGaZn) 3.56 5.43 5.26 4.84 5.53 0.27", "O 116 (InGa2Zn) 3.75 2.51 -2.43 -2.26 -2.56 0.70", "Ga 37 (5 O) 3.77 18.4 22.8 22.9 23.5 0.09", "O 118 (Ga2Zn2) 3.79 -3.04 3.10 3.04 3.16 0.93", "O 84 (Ga3) 3.81 5.43 5.51 5.12 5.73 0.22", "Ga 24 (4 O) 3.94 11.2 10.8 10.9 11.3 0.83", "Ga 42 (4 O) 3.97 19.4 16.2 16.2 16.7 0.31"]}, "run_times": ["r²SCAN ground state, with core levels and field gradients, in VASP, 2 runs (168 atoms): 764 to 804 s each on 16 vCPUs (AMD EPYC).", "LAK ground state, with core levels and field gradients, in VASP (168 atoms): 646 s on 16 vCPUs (Intel Xeon).", "HSE06 ground state, with core levels and field gradients, in VASP (168 atoms): 3,385 s on 16 vCPUs (Intel Xeon)."]}